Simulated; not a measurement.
{"formula": "Zr6RuIn2", "space_group": "P-62m", "property": "plasma frequency and Fermi velocity", "method": {"name": "r²SCAN", "program": "The DFT code and BoltzTraP2 26.3.1", "known_error": "In our tests on 28 metals, its plasma frequencies missed the measured ones by 13% in the median and were mostly too high, most of all in the magnets Fe and FeSn, at 1.7 and 2.6 times the measured."}, "notes": ["BoltzTraP2 interpolated the bands from 100 irreducible k-points. The sums over the Fermi surface are at 300 K, without spin–orbit coupling. The plasma frequency is Drude's, unscreened. All electrons are taken to have one mean free path λ, which isn't calculated. Correlations that make electrons heavier are left out.", "These are the figures of the magnetic order that is given, and can change much with that order."], "caution": "The crystal's structure or ground state is in some doubt; see the notes after the results.", "structure": {"cell": {"a": 8.195, "c": 3.398}, "sites": [["Zr", "3f", 0.391, 0, 0], ["Zr", "3g", 0.7495, 0, 0.5], ["Ru", "1a", 0, 0, 0], ["In", "2d", "1/3", "2/3", 0.5]], "relaxed_in": "r²SCAN", "starting_structure": "a calculated one from the Alexandria database"}, "values": {"plasma_frequency_eV": 3.18, "rms_fermi_velocity_1e5_m_per_s": 2.77, "resistivity_times_mean_free_path_1e-16_ohm_m2": 15.3, "lowest_plasma_frequency_eV": 2.08, "highest_plasma_frequency_eV": 4.66, "resistivity_times_mean_free_path_along_best_axis_1e-16_ohm_m2": 8.46, "resistivity_times_mean_free_path_along_worst_axis_1e-16_ohm_m2": 25.8, "spin_polarisation_of_current_percent": 18}, "ground_state": {"method": "r²SCAN", "program": "dft", "energy_above_hull_meV_per_atom": 47, "magnetic_order": "ferromagnetic", "kind_of_order_is_decided_in_this_method": false}, "notes_on_the_results": {"notes": ["The plasma frequency is 2.08 eV in the ab plane and 4.66 along c, with a root mean square of 3.18.", "The resistivity times λ is 25.8 × 10⁻¹⁶ Ω m² in the ab plane and 8.46 along c, with a harmonic mean of 15.3.", "The mean plasma frequency is 2.44 eV for the majority spin and 2.04 eV for the minority spin, which add in squares. In these sums the two spins have 0.61 and 0.50 states per eV and atom, with root-mean-square velocities of 2.87 and 2.63 × 10⁵ m/s. With one relaxation time, the current's spin polarisation is 18%, in favour of the majority spin.", "The remaining notes are on the crystal's structure and ground state.", "The magnetic order is undecided, since the lowest states are too close to rank with confidence. DFT often gives a metal weak moments that the real one lacks, so this one's may not be real."]}, "run_times": {"this_property": ["r²SCAN single point with band energies, 3 runs (9 atoms, 540 k-points, spin-polarised): from 27 s (bands at 56 k-points) to 47 s (bands at 320 k-points) on 16 vCPUs (AMD EPYC), summing to 1.8 min.", "BoltzTraP2, band interpolation and Boltzmann transport, 2 runs (9 atoms, 18 bands): 5 s (56 irreducible k-points) and 5 s (100 irreducible k-points) on 4 vCPUs (Intel Xeon).", "Together these used 29 vCPU-minutes."]}}